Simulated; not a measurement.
{"formula": "Rb2FeF5", "space_group": "Pnma", "property": "altermagnetism and spin splitting", "method": {"name": "r²SCAN+U (U = 2.5 eV on Fe)", "program": "dft", "known_error": "Its classing of a given order agreed with a second analysis for all 137 antiferromagnets in our tests, so it is as sure as the calculated order and structure."}, "notes": ["In the calculated order, spins are opposed in all of the Fe–Fe pairs at 4.11 Å and in none at 5.82 Å. The real crystal's pattern can be another.", "The remaining notes are on the crystal's structure and ground state.", "In our tests on five chlorides and bromides, the gap in r²SCAN with a U was up to 1.5 eV too narrow. We have tested no fluoride, whose gap may be several eV too narrow.", "r²SCAN+U can choose the wrong magnetic order, or give one to a crystal that really has none."], "values": {"is_altermagnet": false, "largest_spin_moment_within_a_sphere_μB": 4.03, "best_other_order_less_best_altermagnet_meV_per_magnetic_atom": -33}, "measured": ["Measured: ordered moment 3.4 μB (for Fe, extrapolated to low temperature, non-collinear, neutron diffraction).", "Measured: ordered moment 3.5 μB (for Fe, 0 K, neutron diffraction)."], "structure": {"cell": {"a": 7.529, "b": 5.816, "c": 12}, "sites": [["Rb", "4c", 0.0146, 0.25, 0.2231], ["Rb", "4c", 0.3452, 0.25, 0.9156], ["Fe", "4c", 0.336, 0.25, 0.564], ["F", "4a", 0, 0, 0], ["F", "4c", 0.2179, 0.25, 0.4207], ["F", "4c", 0.486, 0.25, 0.691], ["F", "8d", 0.1886, 0.0106, 0.6183]], "relaxed_in": "r²SCAN+U (U = 2.5 eV on Fe)", "starting_structure": "a measured one from the Crystallography Open Database"}, "ground_state": {"method": "r²SCAN+U", "program": "dft", "energy_above_hull_meV_per_atom": 0, "magnetic_order": "antiferromagnetic"}, "notes_on_the_results": {"notes": ["It isn't an altermagnet, since an inversion takes one spin's atoms to the other's, which makes the two spins' bands the same at every k-point. Of the orders that were searched, the best altermagnet lies 33 meV per Fe higher. That compares the best order of each sort on the structure and k-points of the search's rougher runs, and so leaves out what each gains by relaxing."]}}